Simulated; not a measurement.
{"formula": "Ag2CdSnSeS3", "space_group": "Cm", "property": "surface energy and band edges", "of": {"face": "(0 0 1)", "terminations": ["half a plane of Ag, with 2 S at 1.45 Å beneath it as cut", "half a plane of Ag, with Se at 1.53 Å beneath it as cut"]}, "method": {"name": "r²SCAN+rVV10 on a slab", "program": "dft"}, "notes": ["The cut leaves half of one plane on each side, and a face that ends in a whole plane can have very different values.", "The cut breaks 9.0 Ag–S (2.51 to 2.53 Å) and 3.0 Ag–Se (2.67 Å) bonds per nm², for the two new faces together.", "The slab's two sides differ, so its energy and stress are their means, and any pair of numbers is in the order of the terminations.", "The slab is bare and stoichiometric. A learned potential (PET-OMat) chose its cut.", "The values leave out spin–orbit coupling.", "The remaining notes are on the crystal's structure and ground state.", "r²SCAN+rVV10 puts Cu's and Ag's filled d levels too high, so such a compound's gap is typically 0.6 to 1.1 eV too narrow, and can close."], "caution": "Some of these results are doubtful; see the notes after them.", "values": {"mean_surface_energy_J_per_m2": null, "ionisation_energy_eV": null, "electron_affinity_eV": null}, "structure": {"cell": {"a": 8.214, "b": 8.092, "c": 7.252, "beta": 124.16}, "sites": [["Ag", "4b", 0, 0.2295, 0], ["Cd", "2a", 0.4849, 0, 0.481], ["Sn", "2a", 0.9853, 0, 0.4856], ["Se", "2a", 0.3576, 0, 0.7452], ["S", "2a", 0.8603, 0, 0.7182], ["S", "4b", 0.3681, 0.261, 0.2417]], "relaxed_in": "r²SCAN+rVV10", "starting_structure": "a calculated one from the Open Quantum Materials Database", "slab": {"atoms": 32, "thickness_A": 24.0, "surface_cell": {"a": 5.77, "b": 5.77, "gamma": 90.9}}}, "ground_state": {"method": "r²SCAN+rVV10", "program": "dft", "energy_above_hull_meV_per_atom": 23, "magnetic_order": "none"}, "notes_on_the_results": {"notes": ["As cut, the slab has an electric field inside, from a polar cut or from charge that passes between its sides, and it wasn't relaxed. Another termination of this face needn't have one. Such a field tilts a slab's levels, and makes its energy depend on its thickness. So its figures are unreliable, and none is given as a value."], "on_the_method": {"known_error": "None applies, since it gives no value."}}, "run_times": {"this_property": ["The learned potential PET-OMat, first guess at the structure, which DFT may not use (8 atoms): 15 s on 4 vCPUs (Intel Xeon).", "The learned potential PET-OMat, screening and relaxations of candidate slabs, 4 runs (at most 128 atoms): from 34 s (1 face) to 3.3 min (14 faces) on 16 vCPUs (Intel Xeon), summing to 5.7 min.", "r²SCAN+rVV10 single point, 18 runs: from 19 s (16 atoms, 99 k-points) to 8.0 min (96 atoms, 25 k-points, cell with vacuum) on 16 vCPUs (AMD EPYC), summing to 35 min.", "r²SCAN+rVV10 single point, 4 runs (8 atoms): from 18 s (150 k-points) to 33 s (165 k-points) on 4 vCPUs (AMD EPYC), summing to 1.8 min.", "r²SCAN+rVV10 relaxation in a fixed cell, 5 runs (cell with vacuum): from 47 s (24 atoms, 16 k-points, 5 steps) to 1.9 min (48 atoms, 12 k-points, 7 steps) on 16 vCPUs (AMD EPYC), summing to 6.6 min.", "r²SCAN+rVV10 single point with band energies, 2 runs (48 atoms, 15 k-points, bands at 22 k-points, cell with vacuum): 1.8 to 2.2 min each on 16 vCPUs (AMD EPYC).", "r²SCAN+rVV10 single point with band energies, 2 runs (8 atoms, bands at 1 k-point): 12 s (75 k-points) and 15 s (100 k-points) on 4 vCPUs (AMD EPYC).", "HSE06 single point with band energies (8 atoms, 75 k-points, bands at 1 k-point): 32 s on 16 vCPUs (AMD EPYC).", "HSE06 single point, 2 runs (32 atoms, 6 k-points, cell with vacuum): 15 to 16 min each on 16 vCPUs (AMD EPYC).", "Together these used 22 vCPU-hours.", "These runs were for 6 cuts of its faces together."]}}